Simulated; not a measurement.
{"formula": "CaMn2AsN", "space_group": "Cmcm", "property": "magnetic ordering temperature, exchange couplings and magnons", "method": {"name": "r²SCAN linear response, with a classical Monte Carlo", "program": "The DFT code and UppASD 6.0.2"}, "notes": ["The spins are turned slightly, with all the electrons free to relax, and the energy is mapped on E = −Σ J e·e over pairs of unit vectors, so a positive J favours parallel spins.", "The magnons are from linear spin-wave theory without anisotropy.", "The Curie–Weiss temperature is much rougher than an ordering temperature, and can have the wrong sign where couplings compete.", "A coupling's neighbours are the number of such pairs that an atom of its first site has, on average.", "With the same couplings, quantum spins S would have mean-field and Curie–Weiss temperatures (S + 1)/S times as large as these classical ones.", "The remaining notes are on the crystal's structure and ground state.", "r²SCAN can choose the wrong magnetic order, or give one to a crystal that really has none."], "caution": "Some of these results are doubtful; see the notes after them.", "values": {"neel_temperature_K": 661, "mean_field_temperature_K": 1410, "curie_weiss_temperature_K": -2780, "model_keeps_the_order": true, "magnon_bandwidth_meV": 229, "fastest_magnon_speed_km_per_s": 77, "slowest_magnon_speed_km_per_s": 32, "mean_spins_with_what_they_induce_μB": {"Mn": 4.05}, "chief_couplings": [{"pair": "Mn–Mn", "distance_Å": 2.86, "neighbours": 1, "spins": "opposed", "J_meV": -65.9}, {"pair": "Mn–Mn", "distance_Å": 2.97, "neighbours": 2, "spins": "opposed", "J_meV": -101.9}, {"pair": "Mn–Mn", "distance_Å": 3.75, "neighbours": 1, "spins": "opposed", "J_meV": -168.6}, {"pair": "Mn–Mn", "distance_Å": 3.76, "neighbours": 2, "spins": "parallel", "J_meV": -30.2}, {"pair": "Mn–Mn", "distance_Å": 4.39, "neighbours": 1, "spins": "opposed", "J_meV": -33.7}, {"pair": "Mn–Mn", "distance_Å": 4.62, "neighbours": 4, "spins": "parallel", "J_meV": -25.2}, {"pair": "Mn–Mn", "distance_Å": 4.73, "neighbours": 2, "spins": "opposed", "J_meV": -34.7}]}, "structure": {"cell": {"a": 3.763, "b": 11.662, "c": 7.257}, "sites": [["Ca", "4c", 0, 0.4666, 0.25], ["Mn", "8f", 0, 0.1573, 0.0527], ["As", "4c", 0, 0.7368, 0.25], ["N", "4a", 0, 0, 0]], "relaxed_in": "r²SCAN", "starting_structure": "a calculated one, made by putting other elements into a structure from the Materials Project or the Crystallography Open Database and relaxing it with the learned potential PET-OMat"}, "ground_state": {"method": "r²SCAN", "program": "dft", "energy_above_hull_meV_per_atom": 5, "magnetic_order": "antiferromagnetic"}, "notes_on_the_results": {"notes": ["In this calculation it is an insulator.", "All of one atom's couplings add up to: Mn +364 meV. In such a sum each counts as positive where it favours this order. The model fades them out between 7 and 14 Å, and each sum is of the faded ones, though the chief couplings are given whole. In the model, parallel spins lie 541 meV per spin above this order, with the structure held.", "In the model this order is stable against every small turn, so no spiral, canting or other order lies lower.", "Couplings that oppose this order cancel 36% of those that favour it. The Monte Carlo's figure is sensitive to errors in that share.", "The response is on a k-mesh of 162 points, with a smearing of 0.05 eV.", "For Cr, Mn, Fe and Ni, r²SCAN's couplings are usually too strong (judging by Alaei et al., arXiv:2504.15764). Classical spins order too low, which partly hides that in the temperature.", "The remaining notes are on the crystal's structure and ground state.", "Without a U, the gap in r²SCAN of a compound with moments on an open d shell can be several times too narrow."]}, "run_times": {"this_property": ["r²SCAN single point (10 atoms, 96 k-points, spin-polarised, light settings): 12 s on 4 vCPUs (AMD EPYC).", "r²SCAN single point with exchange couplings (10 atoms, 162 k-points, spin-polarised): 4.8 min on 16 vCPUs (Intel Xeon).", "UppASD, classical Heisenberg Monte Carlo temperature scan with the model's ground state and spin waves (4 spins and 572 couplings per cell, supercells of some thousands of spins): 2.4 min on 2 vCPUs (AMD EPYC).", "Together these used 82 vCPU-minutes."]}}